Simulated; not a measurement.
{"formula": "Ca2Ir2Pt", "space_group": "Immm", "property": "orbital make-up of the electronic states", "method": {"name": "r²SCAN, with Löwdin's projections of the states", "program": "our DFT code", "known_error": "In our tests on 61 crystals, our DFT code and VASP agreed within 0.05 eV on a centre and 1 point on a share nine times in ten, but another choice of orbitals often changes a share by 10 to 60% of itself, and typically moves a centre by 0.1 eV, or by 0.3 for an early metal's d and 0.7 for a metal's p."}, "notes": ["Our DFT code projects the states on free atoms' orbitals, made orthogonal by Löwdin's method, and our own script averages over energy, so counts and shares are approximate.", "A shell's centre is the mean energy of the middle 80% of its filled states, over all its element's atoms, and its marks are the means around their 10% and 90% points. Its count includes its share of the bonds, so a formally empty shell has one too.", "Energies are from the Fermi level, and states are counted down to −12 eV. A shell may have gaps between its marks, so its centre is a mean and needn't be a level. Weight in a distant band can pull a mark far out, and the centre too.", "Densities of states are of both spins, and are converged to about 5%, except beside narrow peaks and in dips. Those at the Fermi level are averaged over about 0.1 eV, so beside a steep edge they take in its tail.", "The rest of the states lies in shells that aren't named, such as most elements' outer s, or in no orbital, as between the atoms. Most metals' empty p shells aren't projected on, so their neighbours' counts and shares take in part of that weight.", "The empty d shell of Ca is projected on for the shares, and not for the counts.", "The d shell of Ca is wide enough to take in part of the neighbours' states, so its weight at the Fermi level can be too high.", "These states are calculated without spin–orbit coupling, which would split Ir 5d and Pt 5d."], "structure": {"cell": {"a": 4.662, "b": 4.97, "c": 8.935}, "sites": [["Ca", "4i", 0, 0, 0.3055], ["Ir", "4g", 0, 0.257, 0], ["Pt", "2b", 0, 0.5, 0.5]], "relaxed_in": "r²SCAN", "starting_structure": "a calculated one from the Alexandria database"}, "values": {"filled_shells": {"Ir 5d": {"electrons_per_atom": 8.2, "centre_eV": -2.86, "lower_mark_eV": -5.1, "upper_mark_eV": -0.9}, "Pt 5d": {"electrons_per_atom": 9.2, "centre_eV": -3.19, "lower_mark_eV": -5.0, "upper_mark_eV": -1.1}}, "states_at_the_fermi_level_per_eV_per_atom": 0.39, "mean_states_per_eV_per_atom_in_ranges_from_the_fermi_level": {"−1.5 to 0 eV": 0.7, "−0.3 to 0 eV": 0.41, "0 to 0.3 eV": 0.42, "0 to 1.5 eV": 0.54}, "shares_at_the_fermi_level_percent": {"Ir 5d": 55, "Ca 3d": 12, "Pt 5d": 11, "the rest": 22}, "states_at_the_fermi_level_per_eV_per_atom_of_its_element": {"Ca 3d": 0.11, "Ir 5d": 0.53, "Pt 5d": 0.22}}, "ground_state": {"method": "r²SCAN", "program": "our DFT code", "energy_above_hull_meV_per_atom": 81, "magnetic_order": "none"}, "notes_on_the_results": {"notes": ["Within 1.5 eV of the Fermi level the density of states, per eV and atom and averaged over about 0.1 eV, is highest (1.06) at the lower end of that range. Within 1.5 eV of the Fermi level it is lowest (0.35) at +1.00 eV."]}, "run_times": {"this_property": ["Our DFT code, r²SCAN single point with density of states, 2 runs (5 atoms, 9×9×9 k-mesh, 16×16×16 k-mesh for the density of states): 13 to 15 s each on 16 vCPUs (AMD EPYC).", "Of these, the runs added for the analysis of the shells (methods run: r²SCAN) used 4.0 vCPU-minutes.", "Of these, the runs added for the analysis of the Fermi level (methods run: r²SCAN) used 3.5 vCPU-minutes.", "A calculation may also rest on runs that weren't added for it."]}}